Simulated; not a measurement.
{"formula": "Ca2IrN2", "space_group": "I4/mmm", "property": "Bader charges", "method": {"name": "r²SCAN, with Bader's analysis of the density", "program": "our DFT code", "known_error": "In our tests on over 100 crystals, our DFT code's and VASP's mean charges of an element differed by 0.01 e in the median, and by about 0.3 e at most, in perchlorates, where our DFT code's match a calculation with all the electrons."}, "notes": ["A Bader charge is not an oxidation state: in a salt it's usually smaller, and in an alloy it also counts how the atoms share the space.", "Our own script averages the atoms' charges, and gives any maximum of the density on a bond between two like atoms of a non-metal or metalloid to those atoms.", "Electrons between the atoms, as in an electride, count as an atom's unless the density has a maximum there.", "The values leave out spin–orbit coupling."], "caution": "The crystal's structure or ground state is in some doubt; see the notes after the results.", "structure": {"cell": {"a": 3.639, "c": 12.132}, "sites": [["Ca", "4e", 0, 0, 0.3521], ["Ir", "2a", 0, 0, 0], ["N", "4e", 0, 0, 0.1524]], "relaxed_in": "r²SCAN", "starting_structure": "a calculated one, made by putting other elements into a structure from the Materials Project or the Crystallography Open Database and relaxing it with the learned potential PET-OMat"}, "values": {"mean_charges_e": {"Ca": 1.47, "Ir": 0.02, "N": -1.48}, "mean_basin_volumes_Å3": {"Ca": 12.4, "Ir": 23.7, "N": 16.0}}, "ground_state": {"method": "r²SCAN", "program": "our DFT code", "energy_above_hull_meV_per_atom": 2, "magnetic_order": "antiferromagnetic"}, "notes_on_the_results": {"notes": ["The remaining notes are on the crystal's structure and ground state.", "DFT often gives a metal weak moments that the real one lacks, so this one's may not be real."]}, "run_times": {"this_property": ["Our DFT code, r²SCAN single point with Bader charges (10 atoms, 600 k-points, spin-polarised): 16 s on 16 vCPUs (AMD EPYC)."]}}